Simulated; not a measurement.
{"formula": "Sc3Fe7Al2", "space_group": "R-3m", "property": "electric field gradients and quadrupole couplings", "method": {"name": "r²SCAN", "program": "dft", "known_error": "In our tests on 74 crystals, none a known magnet or with a U, 83 quadrupole couplings lay typically 10% from the measured ones, but small ones can be far off, and in four salts with nearly degenerate d orbitals Fe's Mössbauer splittings were mostly 1.6 to 3 times too large."}, "notes": ["The gradients are for atoms at rest. Vzz is the tensor's principal value of largest size. A coupling is the size of eQVzz/h, for the isotope's tabulated quadrupole moment Q (Stone, IAEA, INDC(NDS)-0833, 2021). A site's number counts its element's sites in the structure's order.", "The gradients are those of the magnetic state, whose order, uneven filling of the orbitals or slight distortion can give a site a gradient or an asymmetry that the structure's symmetry forbids. Where it makes a site's atoms differ, the largest is given. An NQR line leaves out the hyperfine field of that order, which would split it.", "The remaining notes are on the crystal's structure and ground state.", "r²SCAN puts the magnetic metals Cr, Fe and Co too low in energy beside many of their compounds, so one that has been made can seem unstable, most of all where that element is among its competing phases.", "r²SCAN can give a metal moments that are too large, or that the real one lacks, and can choose the wrong order."], "values": {"sites": {"Sc1": {"Vzz_1e21_V_per_m2": 0.69, "asymmetry": 0.0, "isotope": "45Sc", "quadrupole_coupling_size_MHz": 3.66, "highest_NQR_line_MHz": 0.785}, "Sc2": {"Vzz_1e21_V_per_m2": 0.36, "asymmetry": 0.0, "isotope": "45Sc", "quadrupole_coupling_size_MHz": 1.94, "highest_NQR_line_MHz": 0.415}, "Fe1": {"Vzz_1e21_V_per_m2": -7.2, "asymmetry": 0.0}, "Fe2": {"Vzz_1e21_V_per_m2": -7.18, "asymmetry": 0.05}, "Al": {"Vzz_1e21_V_per_m2": -2.92, "asymmetry": 0.0, "Vzz_axis": "along c", "isotope": "27Al", "quadrupole_coupling_size_MHz": 10.4, "highest_NQR_line_MHz": 3.11}}}, "structure": {"cell": {"a": 5.028, "c": 24.074}, "sites": [["Sc", "3a", 0, 0, 0], ["Sc", "6c", 0, 0, 0.1416], ["Fe", "3b", 0, 0, 0.5], ["Fe", "18h", 0.1664, 0.8336, 0.2486], ["Al", "6c", 0, 0, 0.3329]], "relaxed_in": "r²SCAN", "starting_structure": "a guess, made by putting other elements into a known structure and scaling its cell"}, "ground_state": {"method": "r²SCAN", "program": "dft", "energy_above_hull_meV_per_atom": 25, "magnetic_order": "ferrimagnetic"}, "notes_on_the_results": {"notes": ["By Löwdin's projections, Al's p orbital along the axis of Vzz holds 1.00 electrons, and the two across it 0.85 each on average. These counts move charge from anions to cations, so they compare only between sites with like neighbours, and to about 0.03 electron. In our tests an imbalance of under 0.2 electron followed the gradient poorly.", "At Sc1, Sc2, Fe1 and Fe2, a coarser mesh of k-points may change the gradient by up to a quarter, or by 0.04 × 10²¹ V/m² where it is small."]}, "run_times": {"this_property": ["r²SCAN single point with electric field gradients, 2 runs (12 atoms, spin-polarised): 12 s (500 k-points) and 61 s (1,323 k-points) on 16 vCPUs.", "r²SCAN single point (12 atoms, 512 k-points, spin-polarised): 54 s on 16 vCPUs (Intel Xeon).", "Together these used 34 vCPU-minutes."]}}